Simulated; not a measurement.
{"formula": "RuGa2", "space_group": "Fddd", "property": "point defect", "of": {"defect": "C on Ga's site"}, "method": {"name": "r²SCAN supercell at one k-point, searched from several starting structures in PBEsol, corrected for its size, and set against HSE06's band edges", "program": "VASP 6.6.1, with our DFT code for the band edges and the permittivity, and pydefect 0.10.1 for the correction", "known_error": "Twenty donors' levels were 0.15 eV from measured ones on average, but the seven deeper than 0.1 eV were 0.4 off and the worst 1.4; formation energies were 0.5 eV off for Schottky and Frenkel pairs, nearly all in halides, and a like calculation of neutral oxygen vacancies was 0.8 eV off."}, "notes": ["Charges from +1 to −1 were calculated, in a supercell of 48 atoms whose images lie 9.5 Å apart. There, at one mean-value k-point, away from Γ, VASP relaxed ten defect structures with PBEsol, and then, with r²SCAN, the best at each charge that the defect held. A relaxation stops, often at its first step in the second functional, once it is predicted to gain under 4 meV more in the first or 8 meV in the second, and that gain is counted. One that runs out of steps may have up to 50 meV left. The size correction (after Kumagai and Oba) uses a static permittivity of 39 to 95 by axis.", "Only the nearest neighbours are listed, so longer bonds may be left out.", "The remaining notes are on the crystal's structure and ground state.", "In an intermetallic compound, boride, carbide or silicide of a transition metal, the gap in r²SCAN can be too wide as well as too narrow."], "values": {"host_band_gap_eV": 0.58, "stable_charges": [1, -1], "further_charges_may_be_stable": true, "transition_levels": [{"charges": "+1/-1", "above_valence_band_eV": 0.14, "below_conduction_band_eV": 0.45}], "formation_energy_with_fermi_level_at_valence_band_top_eV": {"+1": 3.49, "0": 3.7, "-1": 3.76}, "formation_energy_with_fermi_level_in_mid_gap_eV": 3.47, "growth_for_these_energies": {"favours_the_defect": "most", "chemical_potentials_from_elements_at_0_K_eV": {"C": 0.0, "Ga": -0.66}, "in_equilibrium_with": ["elemental C", "elemental Ru"]}}, "structure": {"origin_choice": 2, "cell": {"a": 4.726, "b": 8.186, "c": 8.682}, "sites": [["Ru", "8a", 0.125, 0.125, 0.125], ["Ga", "16f", 0.125, 0.4556, 0.125]], "relaxed_in": "r²SCAN", "starting_structure": "a calculated one from the Materials Project"}, "ground_state": {"method": "r²SCAN", "program": "our DFT code", "energy_above_hull_meV_per_atom": 0, "magnetic_order": "none"}, "notes_on_the_results": {"notes": ["Aligned by the mean electrostatic potential, HSE06's valence-band top lies 0.12 eV below r²SCAN's, and its conduction-band bottom 0.19 eV above r²SCAN's, whose gap is 0.28 eV with the supercell's settings. Unless it is said below, a deep level stays put while those edges move, so its depth changes by that edge's shift.", "The level (+1/−1) takes more than one electron at once, but there the charge 0 lies 0.07 eV higher, so near that a negative U isn't shown.", "At a charge of +1, it has 3 Ru at 1.99 to 2.19 Å and 4 Ga at 2.44 to 2.72 Å, where Ga had 5 Ru at 2.56 to 2.74 Å and 5 Ga at 2.58 to 2.77 Å (of which 2 Ru are now 3.15 to 3.27 Å away and 1 Ga is now 3.30 Å away), and lies 0.6 Å off the site. At a charge of −1, it has 2 Ru at 1.90 to 2.02 Å and 4 Ga at 2.25 to 2.75 Å, where Ga had 5 Ru at 2.56 to 2.74 Å and 5 Ga at 2.58 to 2.77 Å (of which 3 Ru are now 3.35 to 3.63 Å away and 1 Ga is now 3.09 Å away), and lies 1.0 Å off the site.", "At a charge of +1 the defect can capture an electron from the conduction-band bottom, which frees 0.37 eV. Its luminescence isn't settled, since with the atoms held the charge of 0 didn't stay on the defect, so these numbers are only for information. The atoms then move, by 8.6 amu^½ Å in mass-weighted distance, and give 0.19 eV to phonons, so the emission peaks at 0.18 eV. Of that relaxation, 0.03 eV is the correction for the cell's size, mostly for the ions' polarisation beyond it. The motion and its forces are only those within the cell. By the forces that set off that motion, the phonons' mean energy is 11 meV, and so the Huang–Rhys factor is 17. That makes the band 0.11 eV wide at half its height in the cold, and 0.23 eV at 300 K. The two states' parabolas cross 0.04 eV up, which is the classical barrier to capture without light. Any error in HSE06's gap passes into these energies. This capture is at the level (+1/0), 0.21 eV above the valence-band top and 0.37 eV below the conduction-band bottom. That isn't among the levels above, since the state at a charge of 0 misses being stable by 0.07 eV where it comes nearest. In that state, with one unpaired electron and 56% of the atoms' spin on two Ru and one C, it has 2 Ru at 1.91 to 1.98 Å and 4 Ga at 2.42 to 2.61 Å, where Ga had 5 Ru at 2.56 to 2.74 Å and 5 Ga at 2.58 to 2.77 Å (of which 3 Ru are now 3.13 to 3.47 Å away and 1 Ga is now 3.00 Å away), and lies 0.9 Å off the site."]}, "run_times": {"this_property": ["Our DFT code, r²SCAN single point (6 atoms, 5×5×5 k-mesh): 5 s on 4 vCPUs (AMD EPYC).", "Our DFT code, HSE06 single point with band energies (6 atoms, 6×6×6 k-mesh, bands at 5 k-points): 66 s on 16 vCPUs (AMD EPYC).", "Our DFT code, r²SCAN single point with band energies (6 atoms, 6×6×6 k-mesh, bands at 4 k-points): 6 s on 4 vCPUs (AMD EPYC).", "Our DFT code, r²SCAN DFPT Γ-point phonons, permittivity and Born charges with their ground state (6 atoms, 256 k-points, 11×11×11 k-mesh for the density and further k-points of its own for the field's response): 62 s on 16 vCPUs (AMD EPYC).", "pydefect, finite-size charge corrections, 10 runs: 2 to 4 s each on 4 vCPUs, summing to 30 s.", "Its runs, timed or not, include those on the perfect crystal, and any on an element, but not those behind its hull of competing phases."]}}